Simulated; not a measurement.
{"formula": "Be3Al2Si6O18", "space_group": "P6/mcc", "property": "the elastic constants, and the bulk, shear and Young's moduli", "method": {"name": "small strains, starting from the crystal as relaxed in revPBE+D3", "program": "our DFT code", "run_in": "revPBE+D3", "as_run": ["Our DFT code strained the relaxed crystal, in revPBE+D3."], "in_general": "The cell is strained slightly along each independent direction, its atoms are relaxed, and the elastic constants are read from the stresses, in the ground state's own method and magnetic order. The moduli are Hill's means for a dense polycrystal at 0 K. They say how a perfect crystal gives at first, and nothing of when it yields or breaks. Our DFT code, VASP or ABINIT gives the forces and stresses, and our own scripts fit the constants to them. Outside our DFT code they also relax the atoms, and they correct VASP's stress for its cutoff."}, "notes": ["Our DFT code strained the relaxed crystal, in revPBE+D3."], "values": {"bulk_modulus_in_GPa": 172, "shear_modulus_in_GPa": 72, "Young's_modulus_in_GPa": 190}, "structure": {"cell": {"a": 9.276, "c": 9.238}, "sites": [["Be", "6f", 0.5, 0, 0.25], ["Al", "4c", "1/3", "2/3", 0.25], ["Si", "12l", 0.1155, 0.3879, 0], ["O", "12l", 0.0736, 0.7644, 0], ["O", "24m", 0.1451, 0.4989, 0.1458]], "relaxed_in": "revPBE+D3", "starting_structure": "a measured one from the Crystallography Open Database"}, "notes_on_the_results": {"notes": ["Elastic constants in GPa (atoms relaxed under strains of about 1%, x along a and y in the plane of a and b): C₁₁ = 290, C₁₂ = 123, C₁₃ = 115, C₃₃ = 265, C₄₄ = 59.6.", "A polycrystal, by Hill's mean: bulk modulus 172 GPa, shear modulus 72.3 GPa, Young's modulus 190 GPa, Poisson's ratio 0.32."]}, "run_times": {"this_calculation": ["Our DFT code, revPBE+D3 relaxation in a fixed cell for the elastic constants, 5 runs (58 atoms, 4×4×4 k-mesh): from 18 s (3 steps) to 2.2 min (7 steps) on 16 vCPUs (AMD EPYC), summing to 5.1 min."]}}